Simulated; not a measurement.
{"formula": "Sb2O3", "space_group": "Pccn", "property": "phonon spectrum", "method": {"name": "harmonic phonons by finite displacements in r²SCAN", "program": "The DFT code for the forces and phonopy 4.13 for the interpolation, with our own scripts for the force constants and sums", "known_error": "In our tests of r²SCAN on insulators without moments, the highest optical frequency at Γ, without any longitudinal shift, was typically 1.3% from the measured one (91 crystals) and the entropy at 298 K 1.2% (62), with nine in ten within about 6 and 4%, but one soft polar mode was 30% too low."}, "notes": ["The force constants are from frozen waves at 8 distinct wavevectors, on a superlattice that is at least 10 Å across.", "The LO–TO splitting is from Born charges and ε∞ found by perturbation theory with r²SCAN.", "The sums over the modes are given whether or not the crystal survives to each temperature, and leave out anharmonicity and thermal expansion.", "An instability between the calculated wavevectors could be missed, as could a weak one to a uniform strain.", "The Debye temperature is that of a Debye spectrum with the same mean frequency, and can lie far from the usual one, which rests on the sound waves.", "The dispersion's lines are in the reciprocal axes of the conventional cell, and run from Γ up to the wave that doubles the primitive cell. A point with * is interpolated, which is least sure for the lowest branches, and can make a real mode imaginary. At ζ = 0 the longitudinal modes have their shift for that direction.", "Wavevectors q are in the reciprocal axes of the conventional cell.", "The values leave out spin–orbit coupling.", "The remaining notes are on the crystal's structure and ground state.", "The gap in r²SCAN is typically 20 to 30% too narrow, by our tests."], "caution": "Some of these results are doubtful; see the notes after them.", "values": {"has_imaginary_modes": null, "highest_frequency_cm-1": 715, "optical_frequencies_at_gamma_cm-1": [9, 22, 45, 54, 70, 74, 96, 100, 103, 104, 116, 122, 130, 139, 144, 145, 147, 148, 179, 183, 184, 193, 202, 207, 213, 224, 236, 259, 269, 270, 279, 292, 294, 302, 324, 389, 429, 442, 467, 489, 493, 497, 504, 528, 531, 531, 572, 576, 588, 588, 603, 627, 666, 670, 677, 679, 715], "frequencies_at_zone_boundary_cm-1": {"q = (0, 0, 1/2)": [15, 15, 54, 54, 64, 64, 81, 81, 83, 83, 95, 95, 130, 130, 137, 137, 143, 143, 170, 170, 174, 174, 181, 181, 185, 185, 203, 203, 248, 248, 258, 258, 264, 264, 290, 290, 397, 397, 411, 411, 435, 435, 488, 488, 491, 491, 514, 514, 558, 558, 608, 608, 640, 640, 669, 669, 677, 677, 683, 683], "q = (0, 1/2, 0)": [21, 21, 30, 30, 49, 49, 51, 51, 85, 85, 99, 99, 131, 131, 137, 137, 139, 139, 145, 145, 169, 169, 181, 181, 198, 198, 216, 216, 225, 225, 264, 264, 277, 277, 292, 292, 315, 315, 450, 450, 457, 457, 498, 498, 519, 519, 530, 530, 570, 570, 585, 585, 588, 588, 649, 649, 676, 676, 715, 715], "q = (1/2, 1/2, 1/2)": [25, 25, 46, 46, 50, 50, 63, 63, 87, 87, 101, 101, 132, 132, 137, 137, 144, 144, 164, 164, 181, 181, 182, 182, 188, 188, 196, 196, 248, 248, 260, 260, 277, 277, 287, 287, 403, 403, 418, 418, 422, 422, 488, 488, 489, 489, 514, 514, 560, 560, 599, 599, 611, 611, 658, 658, 680, 680, 690, 690], "q = (1/2, 1/2, 0)": [34, 34, 41, 41, 51, 51, 52, 52, 91, 91, 100, 100, 109, 109, 134, 134, 143, 143, 159, 159, 166, 166, 170, 170, 198, 198, 213, 213, 221, 221, 264, 264, 282, 282, 306, 306, 317, 317, 410, 410, 457, 457, 500, 500, 505, 505, 524, 524, 547, 547, 555, 555, 604, 604, 669, 669, 670, 670, 708, 708], "q = (1/2, 0, 1/2)": [38, 38, 38, 38, 54, 54, 54, 54, 96, 96, 96, 96, 138, 138, 138, 138, 152, 152, 152, 152, 179, 179, 179, 179, 193, 193, 193, 193, 254, 254, 254, 254, 285, 285, 285, 285, 410, 410, 410, 410, 452, 452, 452, 452, 507, 507, 507, 507, 571, 571, 571, 571, 641, 641, 641, 641, 687, 687, 687, 687], "q = (0, 1/2, 1/2)": [41, 41, 41, 41, 65, 65, 65, 65, 97, 97, 97, 97, 134, 134, 134, 134, 153, 153, 153, 153, 178, 178, 178, 178, 193, 193, 193, 193, 254, 254, 254, 254, 278, 278, 278, 278, 410, 410, 410, 410, 451, 451, 451, 451, 506, 506, 506, 506, 580, 580, 580, 580, 659, 659, 659, 659, 680, 680, 680, 680], "q = (1/2, 0, 0)": [44, 44, 45, 45, 51, 51, 61, 61, 92, 92, 97, 97, 113, 113, 131, 131, 140, 140, 155, 155, 166, 166, 169, 169, 198, 198, 216, 216, 220, 220, 262, 262, 289, 289, 298, 298, 321, 321, 428, 428, 457, 457, 482, 482, 508, 508, 523, 523, 552, 552, 552, 552, 604, 604, 669, 669, 670, 670, 708, 708]}, "dispersion_cm-1": {"(ζ, 0, 0)": {"ζ = 0": [0, 0, 0, 9, 22, 45, 70, 74, 76, 96, 100, 103, 104, 116, 123, 130, 139, 144, 145, 147, 148, 179, 183, 184, 193, 202, 209, 213, 224, 236, 259, 269, 270, 279, 292, 298, 302, 324, 389, 442, 467, 480, 489, 493, 497, 504, 528, 531, 531, 572, 588, 588, 596, 603, 627, 670, 677, 679, 713, 715], "ζ = 1/4*": [22, 28, 33, 35, 36, 54, 62, 71, 85, 89, 100, 103, 105, 115, 125, 138, 138, 144, 147, 150, 151, 176, 177, 177, 196, 201, 211, 214, 221, 231, 259, 266, 279, 286, 296, 296, 311, 324, 402, 445, 455, 473, 481, 487, 504, 514, 527, 529, 538, 543, 571, 571, 604, 604, 649, 667, 677, 694, 695, 712], "ζ = 1/2": [44, 44, 45, 45, 51, 51, 61, 61, 92, 92, 97, 97, 113, 113, 131, 131, 140, 140, 155, 155, 166, 166, 169, 169, 198, 198, 216, 216, 220, 220, 262, 262, 289, 289, 298, 298, 321, 321, 428, 428, 457, 457, 482, 482, 508, 508, 523, 523, 552, 552, 552, 552, 604, 604, 669, 669, 670, 670, 708, 708]}, "(0, ζ, 0)": {"ζ = 0": [0, 0, 0, 22, 45, 53, 54, 70, 74, 100, 103, 104, 116, 122, 130, 139, 144, 145, 147, 148, 150, 179, 183, 184, 193, 202, 207, 213, 224, 236, 259, 270, 270, 279, 292, 294, 302, 324, 429, 442, 467, 489, 493, 497, 504, 528, 530, 531, 568, 572, 576, 588, 588, 603, 627, 666, 670, 677, 714, 715], "ζ = 1/4*": [12, 15, 23, 26, 44, 46, 53, 68, 76, 94, 101, 102, 122, 127, 131, 142, 143, 143, 144, 148, 154, 179, 180, 184, 194, 201, 210, 216, 221, 233, 261, 268, 273, 279, 291, 293, 306, 322, 436, 446, 463, 474, 495, 502, 509, 526, 530, 531, 569, 571, 579, 588, 588, 596, 636, 660, 673, 677, 715, 715], "ζ = 1/2": [21, 21, 30, 30, 49, 49, 51, 51, 85, 85, 99, 99, 131, 131, 137, 137, 139, 139, 145, 145, 169, 169, 181, 181, 198, 198, 216, 216, 225, 225, 264, 264, 277, 277, 292, 292, 315, 315, 450, 450, 457, 457, 498, 498, 519, 519, 530, 530, 570, 570, 585, 585, 588, 588, 649, 649, 676, 676, 715, 715]}, "(0, 0, ζ)": {"ζ = 0": [0, 0, 0, 9, 22, 45, 54, 70, 74, 96, 100, 103, 104, 116, 122, 130, 144, 145, 145, 147, 148, 183, 184, 193, 195, 202, 207, 213, 224, 238, 259, 269, 270, 279, 292, 294, 302, 367, 389, 429, 442, 467, 489, 493, 497, 504, 528, 531, 570, 576, 588, 588, 603, 627, 664, 666, 670, 677, 679, 715], "ζ = 1/4*": [12, 17, 22, 54, 57, 59, 60, 77, 88, 94, 94, 96, 102, 126, 129, 137, 141, 146, 150, 153, 155, 178, 183, 187, 189, 199, 204, 220, 229, 246, 264, 264, 270, 274, 281, 295, 339, 389, 396, 424, 431, 464, 484, 490, 490, 507, 522, 523, 544, 571, 597, 606, 626, 632, 663, 672, 673, 677, 680, 702], "ζ = 1/2": [15, 15, 54, 54, 64, 64, 81, 81, 83, 83, 95, 95, 130, 130, 137, 137, 143, 143, 170, 170, 174, 174, 181, 181, 185, 185, 203, 203, 248, 248, 258, 258, 264, 264, 290, 290, 397, 397, 411, 411, 435, 435, 488, 488, 491, 491, 514, 514, 558, 558, 608, 608, 640, 640, 669, 669, 677, 677, 683, 683]}}, "density_of_states": {"bin_width_cm-1": 40, "percent_of_modes": [4, 9, 8, 11, 11, 5, 7, 5, 1, 1, 4, 4, 7, 3, 4, 3, 6, 5]}, "mean_frequency_cm-1": 309, "mean_frequency_by_element_cm-1": {"Sb": 157, "O": 410}, "debye_temperature_of_the_mean_frequency_K": 593, "widest_gap_cm-1": 0, "zero_point_energy_meV_per_atom": 57.5, "vibrational_free_energy_meV_per_atom": {"50 K": 57, "100 K": 53, "200 K": 39, "298 K": 16, "600 K": -91, "1000 K": -289}, "vibrational_entropy_J_per_K_mol_atoms": {"50 K": 3.7, "100 K": 9.1, "200 K": 18.5, "298 K": 25.8, "600 K": 41.1, "1000 K": 53.4}, "isochoric_heat_capacity_J_per_K_mol_atoms": {"50 K": 5.4, "100 K": 10.4, "200 K": 16.6, "298 K": 20.0, "600 K": 23.4, "1000 K": 24.4}, "isochoric_specific_heat_at_298_K_J_per_g_K": 0.342, "mean_on_site_force_constant_N_per_m": {"Sb": 292, "O": 195}, "rms_displacement_along_one_axis_at_298_K_Å": null, "rms_displacement_along_one_axis_at_0_K_Å": null, "rms_displacement_by_axis_at_298_K_Å": null}, "measured": ["The measured standard entropy is 24.6 J/(K·mol of atoms), at 298 K (assessed by Robie and Hemingway, U.S. Geological Survey Bulletin 2131, 1995).", "The measured highest Raman-active phonon that isn't an LO mode is 683 cm⁻¹, by Raman scattering (Sans et al., 2021).", "A measured entropy includes any share of the spins and of the conduction electrons, and what expansion adds, which a value at a fixed volume leaves out.", "A measured frequency includes anharmonicity, which a harmonic one leaves out, and a mode that the measurement doesn't see can lie higher.", "Measured: heat capacity 24.23 cal/(mol K) (orthorhombic, 298 K).", "Measured: heat capacity 24.23 cal/(mol K), or 20.28 J/(K·mol of atoms) (orthorhombic, 298 K).", "Measured: highest zone-centre phonon 683.3 cm⁻¹ (powder, Raman).", "Measured: standard entropy 246 J/(mol K) for Sb4O6 (orthorhombic, single crystal, 298 K).", "Measured: standard entropy 123 J/(mol K) (298.15 K, evaluated compilation)."], "structure": {"cell": {"a": 5.029, "b": 12.519, "c": 5.438}, "sites": [["Sb", "8e", 0.0465, 0.1274, 0.1786], ["O", "4c", 0.25, 0.25, 0.0247], ["O", "8e", 0.152, 0.0592, 0.8567]], "relaxed_in": "r²SCAN", "starting_structure": "a measured one from the Crystallography Open Database"}, "ground_state": {"method": "r²SCAN", "program": "dft", "energy_above_hull_meV_per_atom": 0, "magnetic_order": "none"}, "notes_on_the_results": {"notes": ["The mode of 9 cm⁻¹ at Γ is within the calculation's noise of zero, and so might be imaginary.", "The optical frequencies at Γ are without the shift of the longitudinal modes, which takes none above the highest.", "The zone's boundary is listed only where a wave doubles the cell. The softest mode there has 91% of its kinetic energy on Sb.", "The spectrum has no gap wider than 6 cm⁻¹.", "A mode at Γ or on the zone's boundary is too soft, beside the calculation's noise, to be sure of its frequency or that it's real, so the displacements are unsettled and may be far off, and the sums at 50 to 200 K are less sure than the rest."]}, "run_times": {"this_property": ["r²SCAN single point (20 atoms, 64 k-points): 24 s on 4 vCPUs (AMD EPYC).", "r²SCAN single point, 72 runs: from 12 s (20 atoms, 64 k-points) to 34 s (40 atoms, 32 k-points) on 16 vCPUs, summing to 30 min.", "r²SCAN DFPT permittivity and Born charges with their ground state (20 atoms, 48 k-points, further k-points of its own for the field's response): 29 s on 16 vCPUs (AMD EPYC).", "phonopy, phonon spectrum and thermal properties from given force constants (20 atoms): 4 s on 4 vCPUs (AMD EPYC).", "phonopy, phonon density of states from given force constants (20 atoms): 2 s on 4 vCPUs (AMD EPYC).", "phonopy, phonon dispersion from given force constants (20 atoms): 2 s on 4 vCPUs (AMD EPYC).", "Together these used 8.3 vCPU-hours."]}}